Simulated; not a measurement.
{"formula": "K3MoCl6", "space_group": "P2_1/c", "property": "relaxed structure and formation energy", "method": {"name": "r²SCAN+U+rVV10 (U = 2.7 eV on Mo)", "program": "dft", "known_error": "On oxides and halides with a U in our tests, it missed measured formation enthalpies by 0.03 eV per atom and volumes by 2% on average. Its competing phases and elements may have used any of our builds. Put on one zero, their energies agreed within 0.13 meV per atom in nine of ten, but about one magnetic run in fifty ended in another state."}, "notes": ["A learned potential took the relaxation's first steps, and DFT finished it. No distortion of lower symmetry was looked for, except any that an order of spins or orbitals brings, so the crystal may be unstable against one.", "The hull is built from a list of measured and predicted phases of these elements, in the same method. Most of those were relaxed by a learned potential and then loosely by DFT, which in a few left the potential's cell as it was.", "The energies of the metals with a U, and of O₂, F₂ and Cl₂, each have a shift that is fitted to measured formation enthalpies.", "A label such as K1 counts that element's sites, in the structure's order.", "The formation energy is relative to bcc K, Mo's fitted energy and Cl₂'s fitted energy.", "r²SCAN+U+rVV10 can choose the wrong magnetic order, or give one to a crystal that really has none."], "caution": "Some of these results are doubtful; see the notes after them.", "values": {"formation_energy_eV_per_atom": -1.921, "energy_above_hull_meV_per_atom": 0, "band_gap_eV": 3.84, "gap_is_direct": false, "least_direct_gap_eV": 3.85, "density_g_per_cm3": 2.62, "volume_Å3_per_atom": 26.96, "magnetic_order": "antiferromagnetic", "kind_of_order_is_decided_in_this_method": true, "net_moment_μB_per_formula_unit": 0.0, "dimensions_of_bonding": 3, "is_polar": false, "nearest_neighbours_Å": {"Mo–Cl": 2.45, "K–Cl": 2.97}, "neighbours": {"K1": "9 Cl at 3.16 to 3.68 Å [1 more Cl at 4.21 Å]", "K2": "8 Cl at 2.97 to 3.62 Å", "K3": "8 Cl at 3.11 to 3.39 Å", "Mo1 and Mo2": "6 Cl at 2.45 to 2.50 Å [MoCl₆ octahedron, angles 86 to 94°]", "Cl1": "1 Mo at 2.50 Å and 5 K at 3.17 to 3.62 Å", "Cl2, Cl3, Cl4 and Cl5": "1 Mo at 2.45 to 2.48 Å and 4 K at 2.97 to 3.68 Å", "Cl6": "1 Mo at 2.48 Å and 4 K (1 at 3.11 and 3 at 3.13 Å)"}, "shortest_distances_of_other_pairs_Å": {"K–Mo": 3.85}, "lowest_mixture_of_other_formulas": [{"formula": "K3Mo2Cl9", "space_group": "P6_3/m", "share_of_atoms": 0.7, "formation_energy_eV_per_atom": -1.73, "structure_is_from": "the Materials Project"}, {"formula": "KCl", "space_group": "Fm-3m", "share_of_atoms": 0.3, "formation_energy_eV_per_atom": -2.232, "structure_is_from": "the Materials Project"}], "energy_above_that_mixture_meV_per_atom": -41}, "structure": {"cell": {"a": 12.629, "b": 7.528, "c": 11.953, "beta": 108.36}, "sites": [["K", "4e", 0.0947, 0.0549, 0.355], ["K", "4e", 0.317, 0.5681, 0.2644], ["K", "4e", 0.3181, 0.0706, 0.1143], ["Mo", "2a", 0, 0, 0], ["Mo", "2d", 0.5, 0, 0.5], ["Cl", "4e", 0.0947, 0.2244, 0.5999], ["Cl", "4e", 0.1215, 0.0022, 0.8752], ["Cl", "4e", 0.1317, 0.6818, 0.6524], ["Cl", "4e", 0.3473, 0.7021, 0.0057], ["Cl", "4e", 0.3507, 0.2094, 0.3931], ["Cl", "4e", 0.5004, 0.1357, 0.6895]], "relaxed_in": "r²SCAN+U+rVV10 (U = 2.7 eV on Mo)", "before_relaxation": {"source": "a calculated one from the Materials Project", "space_group": "P2_1/c", "cell": {"a": 12.74, "b": 7.594, "c": 12.077, "beta": 108.3}, "sites": [["K", "4e", 0.0946, 0.0549, 0.3544], ["K", "4e", 0.3173, 0.5695, 0.2657], ["K", "4e", 0.3189, 0.0709, 0.1135], ["Mo", "2a", 0, 0, 0], ["Mo", "2d", 0.5, 0, 0.5], ["Cl", "4e", 0.0932, 0.2292, 0.5987], ["Cl", "4e", 0.1196, 0.0037, 0.8766], ["Cl", "4e", 0.1313, 0.6797, 0.6487], ["Cl", "4e", 0.3513, 0.7025, 0.0059], ["Cl", "4e", 0.3527, 0.2064, 0.3946], ["Cl", "4e", 0.4996, 0.1322, 0.6867]]}}, "notes_on_the_results": {"notes": ["Only estimates put some other structures of this formula higher, so one may still be lower. They rest partly on a stored DFT result in the DFT code's r²SCAN+U, shifted by a fit to the scale of the DFT code's r²SCAN+U+rVV10, and partly on a structure that a learned potential relaxed, and DFT didn't.", "The relaxed crystal is itself among the listed phases, one from the Materials Project, and the Materials Project or the COD lists a sample in its space group.", "The spins lie 7.1 Å or more apart and hardly couple, so they would be paramagnetic at all but the lowest temperatures.", "Occupations of the d shells' natural orbitals, out of 1 for each spin, with U = 2.7 eV on Mo: Mo1, majority 0.99 × 3, 0.36, 0.34 and minority 0.29, 0.28, 0.10 × 2, 0.09; Mo2, majority 0.99 × 3, 0.35, 0.34 and minority 0.29, 0.28, 0.09 × 3.", "The band gap is indirect, from the zone-boundary point k = (0.5, 0.5, 0) to the zone-boundary point k = (0.5, 0.5, −0.5). At their nearest, the two edges' k-points lie 0.28 Å⁻¹ apart. The least direct gap lies at the zone-boundary point k = (0.5, 0.5, −0.5). Here k is in the reciprocal axes of the conventional cell.", "The gap in r²SCAN+U+rVV10 may be too narrow, but a U on Mo or W can also open a gap in a crystal that is really a metal."]}, "run_times": {"relaxation_and_ground_state": ["The learned potential PET-MAD, first guess at the structure, which DFT may not use (40 atoms): 12 s on 4 vCPUs (AMD EPYC).", "r²SCAN+U+rVV10 single point, 3 runs (40 atoms, spin-polarised): from 23 s (12 k-points) to 60 s (36 k-points) on 16 vCPUs (AMD EPYC), summing to 2.1 min.", "r²SCAN+U+rVV10 relaxation (40 atoms, 12 k-points, spin-polarised, 4 steps): 34 s on 16 vCPUs (AMD EPYC).", "r²SCAN+U+rVV10 single point, 22 runs: from 16 s (40 atoms, 12 k-points, spin-polarised, light settings) to 52 s (40 atoms, 36 k-points, spin-polarised) on 16 vCPUs (AMD EPYC), summing to 10 min.", "r²SCAN+U+rVV10 single point with band energies, 2 runs (40 atoms, 36 k-points, spin-polarised): 97 s (bands at 29 k-points) and 2.4 min (bands at 78 k-points) on 16 vCPUs (AMD EPYC).", "Together these used 4.5 vCPU-hours."]}}